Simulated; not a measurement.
{"formula": "BiCuS2", "space_group": "Pnma", "property": "dielectric response", "method": {"name": "r²SCAN perturbation theory for the field, and r²SCAN+rVV10 finite displacements for the vibrations, at 0 K", "program": "dft", "known_error": "In our tests of r²SCAN on salts of Pb or Bi, without spin–orbit coupling, the static permittivity was typically 17% from the measured one and up to 68% (12 crystals), and the electronic permittivity was typically 26% too low where it was over 10 (6 crystals)."}, "notes": ["Our six compounds of Cu had electronic permittivities 15 to 38% too high.", "The indices and the reflectance, at normal incidence, hold well below the gap and above the vibrations, and the polarisability is by Clausius and Mossotti's relation. A single permittivity is a mean over directions, and the single index and the reflectance follow from the mean electronic permittivity. The principal indices are listed lowest first, and the birefringence is their spread.", "Tensors have x along a and y in the plane of a and b, and a Born tensor is that of the atom at its site's listed position, with a row for each direction of the field. An element's sites are numbered in the structure's order.", "The listed frequencies are harmonic, at Γ and transverse, with each degenerate set given once. Stability away from Γ wasn't calculated.", "The remaining notes are on the crystal's structure and ground state.", "r²SCAN+rVV10 puts Cu's and Ag's filled d levels too high, so such a compound's gap is typically 0.6 to 1.1 eV too narrow, and can close.", "With spin–orbit coupling a gap in r²SCAN+rVV10 is usually too narrow, so it needn't be nearer the real one than the gap without."], "caution": "Some of these results are doubtful; see the notes after them.", "values": {"static_permittivity": 24.0, "electronic_permittivity": 12.9, "ionic_permittivity": 11.1, "refractive_index": 3.59, "principal_refractive_indices": [3.54, 3.593, 3.625], "birefringence": 0.085, "reflectance_below_the_gap": 0.318, "electronic_polarisability_Å3_per_formula_unit": 16.4, "static_permittivity_tensor": [[16.5, 0, 0], [0, 38.0, 0], [0, 0, 17.4]], "electronic_permittivity_tensor": [[12.9, 0, 0], [0, 13.1, 0], [0, 0, 12.5]], "born_charges_e": [{"site": "Bi", "mean": 3.81, "tensor": [[3.22, 0, -1.18], [0, 5.19, 0], [-1.27, 0, 3.01]]}, {"site": "Cu", "mean": 0.66, "tensor": [[0.62, 0, -0.2], [0, 0.89, 0], [0.3, 0, 0.47]]}, {"site": "S1", "mean": -2.39, "tensor": [[-2.58, 0, -0.37], [0, -2.48, 0], [-0.53, 0, -2.11]]}, {"site": "S2", "mean": -2.08, "tensor": [[-1.27, 0, -0.56], [0, -3.6, 0], [-0.41, 0, -1.37]]}], "infrared_active_frequencies_cm-1": [36, 55, 77, 86, 117, 126, 138, 170, 187, 189, 244, 250, 268, 295, 300, 307, 329], "permittivity_that_each_adds": [0.04, 4.81, 0.1, 0.03, 0.03, 0.02, 0.02, 1.41, 0.24, 3.42, 0.6, 0.06, 0.01, 0.21, 0.09, 0.01, 0.0], "other_optical_frequencies_cm-1": [25, 35, 37, 40, 54, 57, 60, 61, 65, 69, 88, 113, 134, 138, 166, 178, 203, 210, 230, 232, 241, 248, 250, 272, 297, 300, 312, 323], "highest_polar_longitudinal_frequency_cm-1": 329}, "structure": {"cell": {"a": 6.18, "b": 3.891, "c": 14.362}, "sites": [["Bi", "4c", 0.2323, 0.25, 0.0623], ["Cu", "4c", 0.2443, 0.25, 0.8285], ["S", "4c", 0.1389, 0.25, 0.4011], ["S", "4c", 0.377, 0.25, 0.6804]], "relaxed_in": "r²SCAN+rVV10", "starting_structure": "a measured one from the Crystallography Open Database"}, "ground_state": {"method": "r²SCAN+rVV10", "program": "dft", "energy_above_hull_meV_per_atom": 0, "magnetic_order": "none"}, "notes_on_the_results": {"notes": ["The least direct gap is only 0.89 eV in r²SCAN, whose gaps are usually too narrow, and spin–orbit coupling is left out, so the electronic permittivity and the figures that follow from it may be far off.", "Of the 11.1 that the ions add to the mean permittivity, 4.81 comes from the vibration at 55 cm⁻¹ (kinetic energy 55% Cu, 31% Bi and 14% S), 3.42 from that at 189 cm⁻¹ (75% S and 19% Cu) and 1.41 from that at 170 cm⁻¹ (87% S and 13% Bi). The polar vibrations' mean frequency, weighted by what each adds and taken over inverse squares, is 79 cm⁻¹.", "The lowest optical vibration's kinetic energy is 87% Bi, and the highest one's 92% S.", "The structure's symmetry forbids piezoelectricity."]}, "run_times": {"this_property": ["r²SCAN+rVV10 finite-difference Γ-point phonons with their ground state (16 atoms, 80 k-points): 2.4 min on 16 vCPUs (AMD EPYC).", "r²SCAN DFPT permittivity and Born charges with their ground state (16 atoms, 80 k-points, 288-point k-mesh for the density and further k-points of its own for the field's response): 3.4 min on 16 vCPUs (AMD EPYC).", "Together these used 92 vCPU-minutes."]}}